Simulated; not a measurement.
{"formula": "Pd12Au3Sn", "space_group": "P4/mmm", "property": "relaxed structure and formation energy", "method": {"name": "r²SCAN", "program": "dft", "known_error": "On alloys and other crystals with few anions or none in our tests, it missed measured formation enthalpies by 0.05 eV per atom and volumes by 1.5% on average. Its competing phases and elements may have used any of our builds. Put on one zero, their energies agreed within 0.13 meV per atom in nine of ten, but about one magnetic run in fifty ended in another state."}, "notes": ["A learned potential took the relaxation's first steps, and DFT finished it. No distortion of lower symmetry was looked for, except any that an order of spins or orbitals brings, so the crystal may be unstable against one.", "The values with spin–orbit coupling rest on a further run, with no atom moved. All the others leave it out.", "The hull is built from a list of measured and predicted phases of these elements, in the same method. Most of those were relaxed by a learned potential and then loosely by DFT, which in a few left the potential's cell as it was.", "In our tests the cohesive energies of 22 transition metals missed by 0.4 eV per atom on average, and a compound carries its elements' errors in proportion.", "The states at the Fermi level are averaged over about 0.1 eV.", "A label such as Pd1 counts that element's sites, in the structure's order.", "The formation energy is relative to fcc Pd (ferromagnetic in r²SCAN, unlike the real metal; the moments lower that metal by about 10 meV per Pd atom), fcc Au and grey Sn.", "Our list of phases has no other structure of this formula, so none was compared.", "r²SCAN puts grey tin, the reference for Sn, about 0.1 eV per atom too far below white tin, the metal (against the real difference in Mehl et al., arXiv:2010.07168). So a metal's formation energy can be about 0.1 eV too high for each Sn atom, as our fit to measured intermetallics also finds, with a wide scatter. That changes its energy above the hull only where elemental Sn is a competing phase."], "structure": {"cell": {"a": 3.999, "c": 15.654}, "sites": [["Pd", "1a", 0, 0, 0], ["Pd", "1b", 0, 0, 0.5], ["Pd", "2g", 0, 0, 0.2493], ["Pd", "4i", 0, 0.5, 0.1247], ["Pd", "4i", 0, 0.5, 0.376], ["Au", "1c", 0.5, 0.5, 0], ["Au", "2h", 0.5, 0.5, 0.2498], ["Sn", "1d", 0.5, 0.5, 0.5]], "relaxed_in": "r²SCAN", "before_relaxation": {"source": "a calculated one from the Alexandria database", "space_group": "P4/mmm", "cell": {"a": 4.027, "c": 15.911}, "sites": [["Pd", "1a", 0, 0, 0], ["Pd", "1b", 0, 0, 0.5], ["Pd", "2g", 0, 0, 0.2492], ["Pd", "4i", 0, 0.5, 0.1247], ["Pd", "4i", 0, 0.5, 0.3757], ["Au", "1c", 0.5, 0.5, 0], ["Au", "2h", 0.5, 0.5, 0.2498], ["Sn", "1d", 0.5, 0.5, 0.5]]}}, "values": {"formation_energy_eV_per_atom": -0.17, "energy_above_hull_meV_per_atom": 12, "cohesive_energy_eV_per_atom": 4.09, "band_gap_eV": 0.0, "states_at_fermi_level_per_eV_per_atom": 0.94, "unenhanced_sommerfeld_coefficient_mJ_per_K2_per_mol_of_atoms": 2.21, "density_g_per_cm3": 13.18, "volume_Å3_per_atom": 15.64, "magnetic_order": "none", "formation_energy_with_spin_orbit_eV_per_atom": -0.175, "band_gap_with_spin_orbit_eV": 0.0, "states_at_fermi_level_with_spin_orbit_per_eV_per_atom": 0.94, "dimensions_of_bonding": 3, "is_polar": false, "nearest_neighbours_Å": {"Pd–Au": 2.79, "Pd–Pd": 2.79, "Pd–Sn": 2.79}, "neighbours": {"Pd1, Pd3 and Pd4": "8 Pd at 2.79 to 2.83 Å and 4 Au at 2.79 to 2.83 Å [cuboctahedron]", "Pd2": "8 Pd at 2.79 Å and 4 Sn at 2.83 Å [cuboctahedron]", "Pd5": "8 Pd (2 at 2.79, 2 at 2.82 and 4 at 2.83 Å), 2 Sn at 2.79 Å and 2 Au at 2.81 Å [cuboctahedron]", "Au1 and Au2": "12 Pd at 2.79 to 2.83 Å [cuboctahedron]", "Sn": "12 Pd (8 at 2.79 and 4 at 2.83 Å) [cuboctahedron]"}, "shortest_distances_of_other_pairs_Å": {"Au–Au": 3.91, "Au–Sn": 3.92, "Sn–Sn": 4.0}, "lowest_mixture_of_other_formulas": [{"formula": "Pd8Au2Sn", "space_group": "C2/m", "share_of_atoms": 0.688, "formation_energy_eV_per_atom": -0.246, "structure_is_by_analogy": true}, {"formula": "Pd3Au", "space_group": "Pm-3m", "share_of_atoms": 0.25, "formation_energy_eV_per_atom": -0.055, "structure_is_from": "the Materials Project"}, {"formula": "Pd", "share_of_atoms": 0.062}], "energy_above_that_mixture_meV_per_atom": 12}, "notes_on_the_results": {"notes": ["The relaxed crystal is itself among the listed phases, one from Alexandria.", "Weak moments appear on a coarse mesh of k-points, but not on the finest."]}, "run_times": {"relaxation_and_ground_state": ["The learned potential PET-MAD, first guess at the structure, which DFT may not use (16 atoms): 18 s on 4 vCPUs (AMD EPYC).", "r²SCAN single point, 2 runs (16 atoms): 20 s (32 k-points, spin-polarised) and 25 s (243 k-points, light settings) on 4 vCPUs (Intel Xeon).", "r²SCAN single point, 19 runs (spin-polarised): from 12 s (16 atoms, 243 k-points, light settings) to 2.5 min (16 atoms, 864 k-points) on 16 vCPUs (Intel Xeon), summing to 17 min.", "r²SCAN relaxation, 4 runs (16 atoms, spin-polarised): from 39 s (196 k-points, 4 steps) to 4.3 min (864 k-points, 5 steps) on 16 vCPUs (Intel Xeon), summing to 9.6 min.", "r²SCAN single point with band energies (16 atoms, 196 k-points, bands at 111 k-points): 19 s on 16 vCPUs (Intel Xeon).", "r²SCAN single point with density of states (16 atoms, 98 k-points, 784-point k-mesh for the density of states): 26 s on 16 vCPUs (Intel Xeon).", "r²SCAN+SOC single point with density of states (16 atoms, 98 k-points, 784-point k-mesh for the density of states): 82 s on 16 vCPUs (Intel Xeon).", "Together these used 7.6 vCPU-hours."]}}